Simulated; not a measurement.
{"formula": "Sr3TiVO7", "space_group": "I4mm", "property": "orbital make-up of the electronic states", "method": {"name": "r²SCAN+U (U = 1.4 eV on Ti and 1 eV on V), with Löwdin's projections of the states", "program": "our DFT code", "known_error": "In our tests on eleven compounds of Cr to Ni, VASP's U, which acts on other orbitals than our DFT code's, gave the d states 1 to 9 points more of the valence edge, in one made the lowest empty state another band's, and moved the d states' centre up by up to 0.4 eV and the anion's p down by up to 0.6 in the five where those were compared, while another choice of orbitals often changes a share by 10 to 60% of itself."}, "notes": ["Our DFT code projects the states on free atoms' orbitals, made orthogonal by Löwdin's method, and our own script averages over energy, so counts and shares are approximate.", "A shell's centre is the mean energy of the middle 80% of its filled states, over all its element's atoms, and its marks are the means around their 10% and 90% points. Its count includes its share of the bonds, so a formally empty shell has one too.", "What a shell has below the lowest energy that is counted, as in the 2s bands of N, O and F, is left out, so its count can be short.", "Energies are from the valence-band top, and states are counted down to −12 eV. A shell may have gaps between its marks, so its centre is a mean and needn't be a level. Weight in a distant band can pull a mark far out, and the centre too.", "The U lowers the filled states of the shell that it acts on and raises the empty ones, so these figures depend on its size.", "The shares of the highest filled and the lowest empty state are means over any states that are degenerate with them. Those within 0.3 eV can differ, since a flatter band nearby can outweigh that state.", "The rest of the states lies in shells that aren't named, such as most elements' outer s, or in no orbital, as between the atoms. Most metals' empty p shells aren't projected on, so their neighbours' counts and shares take in part of that weight.", "The empty d shell of Sr is projected on for the shares, and not for the counts.", "The d shell of Sr is wide enough to take in part of the neighbours' states, so its weight in the filled states can be too high.", "The remaining notes are on the crystal's structure and ground state.", "r²SCAN+U can choose the wrong magnetic order, or give one to a crystal that really has none.", "A U can give moments to a compound with one d electron that really has none, as it does the metal SrVO₃, and VO₂, whose ions really pair."], "caution": "The crystal's structure or ground state is in some doubt; see the notes after the results.", "values": {"filled_shells": {"Ti 3d": {"electrons_per_atom": 1.9, "centre_eV": -5.02, "lower_mark_eV": -6.0, "upper_mark_eV": -3.5}, "V 3d": {"electrons_per_atom": 2.9, "centre_eV": -4.1, "lower_mark_eV": -5.8, "upper_mark_eV": -0.4}, "O 2p": {"electrons_per_atom": 5.1, "centre_eV": -3.84, "lower_mark_eV": -5.7, "upper_mark_eV": -2.2}}, "shares_within_0.3_eV_of_the_valence_band_top_percent": {"V 3d": 62, "O 2p": 34, "Sr 4d": 3, "the rest": 1}, "shares_within_0.3_eV_of_the_conduction_band_bottom_percent": {"V 3d": 66, "O 2p": 15, "Ti 3d": 15, "Sr 4d": 3, "the rest": 1}, "shares_of_the_highest_filled_state_percent": {"V 3d": 61, "O 2p": 35, "Sr 4d": 3, "the rest": 1}, "shares_of_the_lowest_empty_state_percent": {"Ti 3d": 97, "Sr 4d": 3}}, "structure": {"cell": {"a": 3.911, "c": 20.034}, "sites": [["Sr", "2a", 0, 0, 0], ["Sr", "2a", 0, 0, 0.1766], ["Sr", "2a", 0, 0, 0.365], ["Ti", "2a", 0, 0, 0.7778], ["V", "2a", 0, 0, 0.5828], ["O", "2a", 0, 0, 0.4893], ["O", "2a", 0, 0, 0.6779], ["O", "2a", 0, 0, 0.8747], ["O", "4b", 0, 0.5, 0.0844], ["O", "4b", 0, 0.5, 0.276]], "relaxed_in": "r²SCAN+U (U = 1.4 eV on Ti and 1 eV on V)", "starting_structure": "a calculated one, made by putting other elements into a structure from the Materials Project or the Crystallography Open Database and relaxing it with the learned potential PET-OMat"}, "ground_state": {"method": "r²SCAN+U", "program": "our DFT code", "energy_above_hull_meV_per_atom": 4, "magnetic_order": "antiferromagnetic", "kind_of_order_is_decided_in_this_method": false}, "notes_on_the_results": {"notes": ["The remaining notes are on the crystal's structure and ground state.", "The magnetic order is undecided, since a last start reached a state below the one that is given, and no other orders were tried there.", "Relaxed from bonds that are long and short in turn from ion to ion, which the starting structure's symmetry forbids, the crystal reaches a state with parallel spins that lies 23 meV per V below the state that is given, with a gap of about 0.6 eV. That shifts atoms by up to 0.06 Å, and the gain includes any tilts or other moves that come with it. So it would distort, and the values are the undistorted crystal's.", "The electrons with a U may settle in several states, and this is the lowest that a search found in this cell."]}, "run_times": {"this_property": ["Our DFT code, r²SCAN+U single point with density of states, 2 runs (24 atoms, 6×6×6 k-mesh, 1,210-point k-mesh for the density of states, spin-polarised): 4.7 to 4.8 min each on 16 vCPUs (AMD EPYC).", "Of these, the runs added for the analysis of the shells (methods run: r²SCAN+U) used 77 vCPU-minutes.", "Of these, the runs added for the analysis of the band edges (methods run: r²SCAN+U) used 76 vCPU-minutes.", "A calculation may also rest on runs that weren't added for it."]}}